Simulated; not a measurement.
{"series": "The ions of IrF3X, in the gas", "what_changes": "the ligand X", "about": "These values are gathered from the members' own records, and the series may have further members that aren't given here. A pair of members is compared in the methods that have both. The methods disagree on it if two put it in opposite orders, each by more than any stated margin, and it's otherwise too close to tell if one is within that margin. Signs are counted likewise. A percentage is null where the mean size is within the margin. Agreement between methods doesn't show that they're right.", "quantities": [{"quantity": "the vertical ionisation energy, in eV", "methods_and_checks": ["Single points in PySCF, in a triple-zeta basis with diffuse functions (quadruple zeta for CCSD(T)), on ωB97X-D3(BJ) structures, with a shared spin–orbit shift and, unless the value is vertical, zero-point energy. A member may never have been made. The check that follows covers only the members that are marked as within it. On 24 measured vertical ionisation energies of transition metals' compounds (d⁰ and d¹⁰ halides and oxides, metallocenes and two carbonyls), ωB97M-V is off by a mean of 0.22 eV (2.3%), which passes the limit of 5% that was set beforehand, as do its trends."], "members": [{"member": "IrHF3 (X = H)", "note": "In ωB97M-V, IrHF3⁺ at the neutral's structure is a mixture of spins (⟨S²⟩ is 0.52, against 0.00 for a pure singlet), and no energy is corrected for that.", "ωB97M-V": 10.96, "PBE0-D3(BJ)": 10.8, "r²SCAN-D4": 10.46, "B2GP-PLYP-D3(BJ)": 10.81, "CCSD(T)": 10.84}, {"member": "IrMeF3 (X = Me)", "note": "In the reference determinant of CCSD(T), IrMeF3⁺ at the neutral's structure is a mixture of spins (⟨S²⟩ is 2.32, against 2.00 for a pure triplet), which makes CCSD(T) and B2GP-PLYP-D3(BJ) less sure. The doublet of IrMeF3 lies too close to its quartet to be sure of its spin.", "ωB97M-V": 11.0, "PBE0-D3(BJ)": 10.84, "r²SCAN-D4": 10.52, "B2GP-PLYP-D3(BJ)": 11.14, "CCSD(T)": 10.9}, {"member": "IrF4 (X = F)", "ωB97M-V": 12.65, "PBE0-D3(BJ)": 12.33, "r²SCAN-D4": 12.05, "B2GP-PLYP-D3(BJ)": 12.35, "CCSD(T)": 12.54}, {"member": "IrF3Cl (X = Cl)", "ωB97M-V": 12.01, "PBE0-D3(BJ)": 11.69, "r²SCAN-D4": 11.47, "B2GP-PLYP-D3(BJ)": 11.98, "CCSD(T)": 11.91}, {"member": "IrF3(NH2) (X = NH2, amido)", "note": "In ωB97M-V, IrF3(NH2)⁺ at the neutral's structure is a mixture of spins (⟨S²⟩ is 2.50, against 2.00 for a pure triplet), and no energy is corrected for that.", "ωB97M-V": 10.48, "PBE0-D3(BJ)": 10.35, "r²SCAN-D4": 10.07, "B2GP-PLYP-D3(BJ)": 10.56, "CCSD(T)": 10.4}, {"member": "IrF3(OH) (X = OH, hydroxo)", "note": "The spin–orbit shift, which is only rough for a transition metal's ions, is 0.32 eV for this value. In ωB97M-V, IrF3(OH)⁺ at the neutral's structure is a mixture of spins (⟨S²⟩ is 2.34, against 2.00 for a pure triplet), and no energy is corrected for that.", "ωB97M-V": 11.56, "PBE0-D3(BJ)": 11.39, "r²SCAN-D4": 11.01, "B2GP-PLYP-D3(BJ)": 11.82, "CCSD(T)": 11.48}], "agreement": {"margin": 0.05, "all methods": {"on_each_member's_sign": {"agree": 6, "disagree": 0}, "on_each_pair's_order": {"agree": 14, "disagree": 0, "too_close_to_tell": 1}}, "PBE0-D3(BJ) against ωB97M-V": {"on_each_member's_sign": {"agree": 6, "disagree": 0}, "on_each_pair's_order": {"agree": 14, "disagree": 0, "too_close_to_tell": 1}, "mean_difference": -0.21, "mean_absolute_difference_as_percent_of_the_mean_size": 1.8, "mean_absolute_difference_in_changes_between_members_as_percent_of_their_mean_size": 9.9}, "r²SCAN-D4 against ωB97M-V": {"on_each_member's_sign": {"agree": 6, "disagree": 0}, "on_each_pair's_order": {"agree": 14, "disagree": 0, "too_close_to_tell": 1}, "mean_difference": -0.513, "mean_absolute_difference_as_percent_of_the_mean_size": 4.5, "mean_absolute_difference_in_changes_between_members_as_percent_of_their_mean_size": 8.2}, "B2GP-PLYP-D3(BJ) against ωB97M-V": {"on_each_member's_sign": {"agree": 6, "disagree": 0}, "on_each_pair's_order": {"agree": 14, "disagree": 0, "too_close_to_tell": 1}, "mean_difference": 0.0, "mean_absolute_difference_as_percent_of_the_mean_size": 1.4, "mean_absolute_difference_in_changes_between_members_as_percent_of_their_mean_size": 26.0}, "CCSD(T) against ωB97M-V": {"on_each_member's_sign": {"agree": 6, "disagree": 0}, "on_each_pair's_order": {"agree": 14, "disagree": 0, "too_close_to_tell": 1}, "mean_difference": -0.0983, "mean_absolute_difference_as_percent_of_the_mean_size": 0.9, "mean_absolute_difference_in_changes_between_members_as_percent_of_their_mean_size": 2.0}}}, {"quantity": "the adiabatic ionisation energy, in eV", "methods_and_checks": ["Single points in PySCF, in a triple-zeta basis with diffuse functions (quadruple zeta for CCSD(T)), on ωB97X-D3(BJ) structures, with a shared spin–orbit shift and, unless the value is vertical, zero-point energy. A member may never have been made. Each ion has the lowest form that any start reached. Other isomers weren't searched for, and may lie lower. The check that follows covers only the members that are marked as within it. On 23 measured adiabatic ionisation energies of transition metals' compounds (small oxides, carbonyls, Cp compounds and three monofluorides), ωB97M-V is off by a mean of 0.22 eV (2.9%), which passes the limit of 5% that was set beforehand, as do its trends."], "members": [{"member": "IrHF3 (X = H)", "ωB97M-V": 10.25, "PBE0-D3(BJ)": 10.14, "r²SCAN-D4": 9.97, "B2GP-PLYP-D3(BJ)": 10.11, "CCSD(T)": 10.18}, {"member": "IrMeF3 (X = Me)", "note": "The doublet of IrMeF3 lies too close to its quartet to be sure of its spin.", "ωB97M-V": 9.63, "PBE0-D3(BJ)": 9.59, "r²SCAN-D4": 9.59, "B2GP-PLYP-D3(BJ)": 9.47, "CCSD(T)": 9.57}, {"member": "IrF4 (X = F)", "note": "CCSD(T) is unsure, since its triples move it by 0.69 eV for this value. The quintet of IrF4⁺ lies too close to its triplet to be sure of its spin. Its own record has more doubts.", "ωB97M-V": 12.26, "PBE0-D3(BJ)": 12.02, "r²SCAN-D4": 11.61, "B2GP-PLYP-D3(BJ)": 11.9, "CCSD(T)": 12.15}, {"member": "IrF3Cl (X = Cl)", "note": "The methods disagree on the spin of IrF3Cl⁺: the triplet is lower in PBE0-D3(BJ) and r²SCAN-D4, by up to 0.15 eV. The relaxed IrF3Cl⁺ is taken as the singlet in every method. The methods disagree on the spin of IrF3Cl⁺: the quintet is lower in r²SCAN-D4, by up to 0.14 eV. The relaxed IrF3Cl⁺ is taken as the singlet in every method.", "ωB97M-V": 11.44, "PBE0-D3(BJ)": 11.41, "r²SCAN-D4": 11.36, "B2GP-PLYP-D3(BJ)": 11.33, "CCSD(T)": 11.45}, {"member": "IrF3(NH2) (X = NH2, amido)", "note": "The methods disagree on the spin of IrF3(NH2)⁺: the singlet is lower in B2GP-PLYP-D3(BJ), by up to 0.25 eV. The relaxed IrF3(NH2)⁺ is taken as the triplet in every method. In ωB97M-V, IrF3(NH2)⁺ is a mixture of spins (⟨S²⟩ is 2.49, against 2.00 for a pure triplet), and no energy is corrected for that.", "ωB97M-V": 10.34, "PBE0-D3(BJ)": 10.21, "r²SCAN-D4": 9.98, "B2GP-PLYP-D3(BJ)": 10.44, "CCSD(T)": 10.28}, {"member": "IrF3(OH) (X = OH, hydroxo)", "note": "The methods disagree on the spin of IrF3(OH)⁺: the triplet is lower in r²SCAN-D4, by up to 0.17 eV. The relaxed IrF3(OH)⁺ is taken as the singlet in every method.", "ωB97M-V": 11.27, "PBE0-D3(BJ)": 11.22, "r²SCAN-D4": 11.19, "B2GP-PLYP-D3(BJ)": 11.09, "CCSD(T)": 11.2}], "agreement": {"margin": 0.05, "all methods": {"on_each_member's_sign": {"agree": 6, "disagree": 0}, "on_each_pair's_order": {"agree": 14, "disagree": 0, "too_close_to_tell": 1}}, "PBE0-D3(BJ) against ωB97M-V": {"on_each_member's_sign": {"agree": 6, "disagree": 0}, "on_each_pair's_order": {"agree": 15, "disagree": 0}, "mean_difference": -0.1, "mean_absolute_difference_as_percent_of_the_mean_size": 0.9, "mean_absolute_difference_in_changes_between_members_as_percent_of_their_mean_size": 7.8}, "r²SCAN-D4 against ωB97M-V": {"on_each_member's_sign": {"agree": 6, "disagree": 0}, "on_each_pair's_order": {"agree": 14, "disagree": 0, "too_close_to_tell": 1}, "mean_difference": -0.248, "mean_absolute_difference_as_percent_of_the_mean_size": 2.3, "mean_absolute_difference_in_changes_between_members_as_percent_of_their_mean_size": 23.2}, "B2GP-PLYP-D3(BJ) against ωB97M-V": {"on_each_member's_sign": {"agree": 6, "disagree": 0}, "on_each_pair's_order": {"agree": 15, "disagree": 0}, "mean_difference": -0.142, "mean_absolute_difference_as_percent_of_the_mean_size": 1.6, "mean_absolute_difference_in_changes_between_members_as_percent_of_their_mean_size": 14.3}, "CCSD(T) against ωB97M-V": {"on_each_member's_sign": {"agree": 6, "disagree": 0}, "on_each_pair's_order": {"agree": 15, "disagree": 0}, "mean_difference": -0.06, "mean_absolute_difference_as_percent_of_the_mean_size": 0.6, "mean_absolute_difference_in_changes_between_members_as_percent_of_their_mean_size": 3.6}}}, {"quantity": "the adiabatic electron affinity, in eV", "methods_and_checks": ["Single points in PySCF, in a triple-zeta basis with diffuse functions (quadruple zeta for CCSD(T)), on ωB97X-D3(BJ) structures, with a shared spin–orbit shift and, unless the value is vertical, zero-point energy. A member may never have been made. Each ion has the lowest form that any start reached. Other isomers weren't searched for, and may lie lower. The check that follows covers only the members that are marked as within it. On 36 measured adiabatic electron affinities of transition metals' compounds (mostly oxides and carbonyls, with only two halides), ωB97M-V is off by a mean of 0.20 eV (9.8%), which passes the limit of 12% that was set beforehand, as do its trends."], "members": [{"member": "IrHF3 (X = H)", "ωB97M-V": 3.78, "PBE0-D3(BJ)": 3.66, "r²SCAN-D4": 3.61, "B2GP-PLYP-D3(BJ)": 3.76, "CCSD(T)": 3.86}, {"member": "IrMeF3 (X = Me)", "note": "The doublet of IrMeF3 lies too close to its quartet to be sure of its spin.", "ωB97M-V": 3.82, "PBE0-D3(BJ)": 3.61, "r²SCAN-D4": 3.39, "B2GP-PLYP-D3(BJ)": 3.77, "CCSD(T)": 3.88}, {"member": "IrF4 (X = F)", "ωB97M-V": 4.32, "PBE0-D3(BJ)": 4.08, "r²SCAN-D4": 3.83, "B2GP-PLYP-D3(BJ)": 4.22, "CCSD(T)": 4.31}, {"member": "IrF3Cl (X = Cl)", "ωB97M-V": 4.47, "PBE0-D3(BJ)": 4.2, "r²SCAN-D4": 3.91, "B2GP-PLYP-D3(BJ)": 4.35, "CCSD(T)": 4.45}, {"member": "IrF3(NH2) (X = NH2, amido)", "ωB97M-V": 3.46, "PBE0-D3(BJ)": 3.17, "r²SCAN-D4": 2.92, "B2GP-PLYP-D3(BJ)": 3.36, "CCSD(T)": 3.43}, {"member": "IrF3(OH) (X = OH, hydroxo)", "ωB97M-V": 3.92, "PBE0-D3(BJ)": 3.64, "r²SCAN-D4": 3.39, "B2GP-PLYP-D3(BJ)": 3.78, "CCSD(T)": 3.9}], "agreement": {"margin": 0.05, "all methods": {"on_each_member's_sign": {"agree": 6, "disagree": 0}, "on_each_pair's_order": {"agree": 12, "disagree": 1, "too_close_to_tell": 2}}, "PBE0-D3(BJ) against ωB97M-V": {"on_each_member's_sign": {"agree": 6, "disagree": 0}, "on_each_pair's_order": {"agree": 12, "disagree": 0, "too_close_to_tell": 3}, "mean_difference": -0.235, "mean_absolute_difference_as_percent_of_the_mean_size": 5.9, "mean_absolute_difference_in_changes_between_members_as_percent_of_their_mean_size": 16.1}, "r²SCAN-D4 against ωB97M-V": {"on_each_member's_sign": {"agree": 6, "disagree": 0}, "on_each_pair's_order": {"agree": 12, "disagree": 1, "too_close_to_tell": 2}, "mean_difference": -0.453, "mean_absolute_difference_as_percent_of_the_mean_size": 11.4, "mean_absolute_difference_in_changes_between_members_as_percent_of_their_mean_size": 34.3}, "B2GP-PLYP-D3(BJ) against ωB97M-V": {"on_each_member's_sign": {"agree": 6, "disagree": 0}, "on_each_pair's_order": {"agree": 12, "disagree": 0, "too_close_to_tell": 3}, "mean_difference": -0.0883, "mean_absolute_difference_as_percent_of_the_mean_size": 2.2, "mean_absolute_difference_in_changes_between_members_as_percent_of_their_mean_size": 12.0}, "CCSD(T) against ωB97M-V": {"on_each_member's_sign": {"agree": 6, "disagree": 0}, "on_each_pair's_order": {"agree": 12, "disagree": 0, "too_close_to_tell": 3}, "mean_difference": 0.01, "mean_absolute_difference_as_percent_of_the_mean_size": 0.9, "mean_absolute_difference_in_changes_between_members_as_percent_of_their_mean_size": 11.8}}}, {"quantity": "the peak of the total cross section for ionisation by electrons, in Å²", "methods_and_checks": ["The binary-encounter-Bethe (BEB) model, on PySCF's Hartree–Fock orbitals with its threshold moved to DFT's ionisation energy, or on G₀W₀'s levels from ωB97X-D3(BJ). Both have core potentials beyond Ne. On 1 measured peak cross section of a transition metal's compound, BEB on Hartree–Fock's levels is off by 0.30 Å² (2.0%), but that is too few to judge."], "members": [{"member": "IrHF3 (X = H)", "BEB on Hartree–Fock's levels": 7.6, "BEB on G₀W₀'s levels": 9.47}, {"member": "IrMeF3 (X = Me)", "note": "The doublet of IrMeF3 lies too close to its quartet to be sure of its spin.", "BEB on Hartree–Fock's levels": 9.45, "BEB on G₀W₀'s levels": 11.8}, {"member": "IrF4 (X = F)", "BEB on Hartree–Fock's levels": 7.47, "BEB on G₀W₀'s levels": 9.57}, {"member": "IrF3Cl (X = Cl)", "BEB on Hartree–Fock's levels": 9.24, "BEB on G₀W₀'s levels": 11.5}, {"member": "IrF3(NH2) (X = NH2, amido)", "BEB on Hartree–Fock's levels": 9.45, "BEB on G₀W₀'s levels": 11.6}, {"member": "IrF3(OH) (X = OH, hydroxo)", "BEB on Hartree–Fock's levels": 8.33, "BEB on G₀W₀'s levels": 10.6}], "agreement": {"BEB on G₀W₀'s levels against BEB on Hartree–Fock's levels": {"on_each_member's_sign": {"agree": 6, "disagree": 0}, "on_each_pair's_order": {"agree": 13, "disagree": 1, "too_close_to_tell": 1}, "mean_difference": 2.17, "mean_absolute_difference_as_percent_of_the_mean_size": 25.2, "mean_absolute_difference_in_changes_between_members_as_percent_of_their_mean_size": 18.5}}}, {"quantity": "the mean static electronic polarisability, in Å³", "methods_and_checks": ["ωB97M-V without its VV10 term, in PySCF, with all electrons in x2c-TZVPPall and diffuse functions. The polarisability is the electronic part alone, from the dipole in small static fields. The check that follows covers only the members that are marked as within it. On 16 measured polarisabilities (of hydrides, halides, three metallocenes and OsO4), ωB97M-V is off by a mean of 0.31 Å³ (3.6%), which passes the limit of 6% that was set beforehand, as do its trends."], "members": [{"member": "IrHF3 (X = H)", "ωB97M-V": 5.8}, {"member": "IrMeF3 (X = Me)", "note": "The doublet of IrMeF3 lies too close to its quartet to be sure of its spin.", "ωB97M-V": 8.32}, {"member": "IrF4 (X = F)", "ωB97M-V": 6.23}, {"member": "IrF3Cl (X = Cl)", "ωB97M-V": 8.68}, {"member": "IrF3(NH2) (X = NH2, amido)", "ωB97M-V": 8.18}, {"member": "IrF3(OH) (X = OH, hydroxo)", "ωB97M-V": 7.11}]}]}